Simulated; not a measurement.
{"film": "amorphous In–Ga–Zn oxide (In:Ga:Zn = 2:1:3)", "defect": "one added F", "series": "Added F atoms in amorphous In–Ga–Zn oxide (In:Ga:Zn = 2:1:3), from site to site", "method": "Plane-wave PAW DFT in our DFT code, at the one k-point (¼, ¼, ¼) and at the film's own fixed lattice. r²SCAN found the structures, with the middle of a smooth cutoff at 330 eV in the searches and then at 540 eV. HSE06, DD-PBE0 and HISS are single points at those structures, at 510 eV. DD-PBE0 has 1/ε∞ = 0.26 of exact exchange, by the film's calculated ε∞, and HISS is a double range-separated hybrid. An even number of electrons was relaxed without spin, and then tested for a lower magnetic state in r²SCAN, but not in the hybrids. \"HSE06, relaxed\" is no single point, but has each structure converged again in HSE06. At each charge DFT relaxed starting structures about the site. Where a first round of those gave a form of the wanted sort, with an even number of electrons, a learned potential proposed more. The lowest form of that sort was taken, which needn't be the lowest in the cell. Where hops were searched, it then settled, step by step, into any lower minimum that it reaches with its charge kept, either over less than 0.2 eV or, if that minimum is no hop away, by a way no higher than its lowest hop. The film wasn't annealed about it. Only the ion F⁻ was searched, between the film's atoms or in the place of an O that it pushes out. The first starts lay within about 3.5 Å of the chosen O, and were followed wherever they relaxed to. A formation energy has the Fermi level at the same method's conduction edge, counts F from ½F₂ at rest, and has Kumagai and Oba's correction for a charge's images. The edges are from a 2×2×2 mesh through Γ. Electrons that spread over more than a quarter of the atoms are the band's, and give no value. Atoms' charges and spins, lengths and harmonic wavenumbers are r²SCAN's, the last with all but the defect's own atoms held. A free energy adds the ideal gases, those atoms' modes and an O₂'s spin states, less the chosen O's three modes for each O of the film that those atoms include or replace, and no other change in the film's vibrations or edges. To see whether the glass itself had relaxed, each of r²SCAN's forms was undone and relaxed, which can miss a gain. A form one hop away wasn't, and may include one. It's the end of a hop that was recorded, and others may end lower. In, Ga and Zn count as bonded to O, F or N within 2.65, 2.35 and 2.5 Å, and to Cl within 0.35 more. Two anions are bonded within 2.1 Å, or 2.3 with Cl. A metal's count of O leaves out an added O₂. Its bond to O is broken or made if it passes that length by 0.15 Å on both sides. Coordinates are in Å from the middle of the defect's anions, or from the O that has most of a lone hole, as are a form's distances to the chosen site and to other forms. The film's change leaves out any atom that is added or taken out, with its bonds.", "film's_making": "The film is modelled by 7 cubic, periodic and stoichiometric cells of 162 atoms, with no surface and no hydrogen of their own. A learned potential cooled each from a melt, at 10 K/ps from 1,900 to 700 K, at no pressure. 3 more of this film's cells were dropped for beginning to crystallise. r²SCAN relaxed the cells to zero pressure, though a cube keeps a shear stress of about 1 GPa, and aged them: it put a vacancy (neutral, and +2) or a proton at each O, or a hydride beside each metal atom, relaxed, undid that and relaxed again, and kept any form that was over 0.04 eV lower with no O–O or metal–metal bond. A wider search can still find lower ones. A sputtered or ALD film isn't made so, and its structure may differ.", "known_errors": "At 30 sites of ten such defects in three compositions, r²SCAN's search was repeated with up to twice the starts and other random shakes. Of their 55 forms, 51 kept their energy within 0.05 eV. The other four differed by 0.3 to 0.5 eV (20 to 35% of r²SCAN's mean gap), two each way, so a search can miss a lower form. In cells four times as large, relaxed again in r²SCAN at the lower cutoff and with no new search, 55 formation energies moved by 0.13 eV, and 39 levels by 0.12 (root mean squares; both about 9% of that gap). Those of charged added O, of two holes and of two trapped electrons moved by up to 0.5. At the same structures, 16 r²SCAN levels differed in VASP by 0.04 eV, and 47 formation energies by 0.08 (root mean squares; 3 and 6% of that gap).", "lab_check": "No energy or level of this defect in an amorphous film was compared with a measurement, so those and their trends with composition are unchecked. In crystals, the enthalpies of making ZnF₂ and GaF₃ from their metals' oxides and F₂, with O₂ given off, were compared with measured ones, at 298 K and with r²SCAN's harmonic modes. HSE06's were 2.5% off (0.05 eV for each F; a root mean square), within our bar of 0.2 eV, r²SCAN's and DD-PBE0's 3%, and HISS's 6%. HSE06's gap of amorphous InGaZnO₄ is 21% under measured ones, and DD-PBE0's and HISS's are 8 to 9% over.", "cell": {"atoms": "In24 Ga12 Zn36 O90", "side_Å": 12.63, "film's_density_g/cm³": 6.06}, "site": "cell 4, site 117, an O that was chosen at random, apart from its cell's others", "cell's_gap_eV": {"r²SCAN": 1.13, "HSE06": 2.23, "DD-PBE0": 3.02, "HISS": 3.15, "HSE06, relaxed": 2.29}, "calculated_static_permittivity_in_the_correction": 14.4, "charges": [{"charge": "−1", "starting_structures": "45", "it_is": "a fluoride ion", "its_anions": [{"atom": "F", "its_metals_(and_how_many_O_each_has)": "Zn at 2.06 Å (3 O), Zn at 2.06 Å (4 O)", "Bader_charge_e": -0.81}], "from_the_chosen_site_Å": 2.65, "film's_change": {"furthest_move": "Zn by 1.26 Å", "move_over_0.5_Å": "1 Zn", "bonds_broken": "2 Zn–O", "bonds_made": "1 Zn–O"}, "atoms_within_3.5_Å_xyz": "F 0.00 0.00 0.00; Zn 0.96 1.67 -0.74; Zn -1.60 -0.51 1.19; Zn -1.74 1.18 -1.39; Zn 1.35 -1.70 1.44; O 1.84 -2.09 -0.33; O -2.62 0.97 0.30; O -0.32 -1.66 2.30; O -0.67 2.70 -0.68; O -1.63 -0.41 -2.46; O -0.55 1.40 2.58; O 2.69 1.36 0.01; Zn -1.79 -2.07 -1.52; O 1.14 1.31 -2.71; O -2.40 -2.24 0.34; In -1.61 2.75 1.26; In 3.37 -0.63 -0.58", "its_own_atoms'_wavenumbers_cm⁻¹": [335, 241, 154], "formation_energy_eV": {"r²SCAN": -3.09, "HSE06": -3.03, "DD-PBE0": -3.4, "HISS": -3.7, "HSE06, relaxed": -3.05}, "of_which_the_images'_correction_in_r²SCAN_eV": 0.1, "to_add_for_a_free_energy_eV": {"against": "1 bar of F₂", "100 °C": 0.31, "250 °C": 0.42}}], "notes": ["At charge −1, this is the form into which it settled while its hops were searched, 0.11 eV under the first search's lowest in r²SCAN.", "At charge −1, the film doesn't go back once the defect is undone, but in r²SCAN stays 0.13 eV over where it began."], "note_on_the_runs": "A run of rough relaxations has up to four, with the time of all and the steps of the longest.", "run_times": ["rough r²SCAN relaxations of a search, in our DFT code, 14 runs (162 to 163 atoms): 63 to 1,907 s each on 4 vCPUs (AMD EPYC, AMD EPYC 9755, Intel Xeon).", "relaxations with a learned potential, and not DFT (163 atoms): 5 s on one shared H100.", "r²SCAN relaxation and single point, in our DFT code, 3 runs (162 to 163 atoms): 159 to 247 s each on 8 vCPUs (AMD EPYC, AMD EPYC 9755).", "single points in HSE06, DD-PBE0, HISS, with the search for lower states, in our DFT code (163 atoms): 822 s on 16 vCPUs (AMD EPYC).", "HSE06 relaxation and single point, in our DFT code (163 atoms): 456 s on 16 vCPUs (AMD EPYC).", "r²SCAN force constants by finite differences, in our DFT code, 3 runs (162 to 163 atoms): 204 to 273 s each on 8 vCPUs (AMD EPYC, AMD EPYC 9755).", "the molecule F₂ in each method, with its modes, in our DFT code (2 atoms): 148 s on 8 vCPUs (AMD EPYC).", "single points in HSE06, DD-PBE0, HISS, with the search for lower states, in our DFT code (163 atoms): 38 s on one H100.", "HSE06 relaxation and single point, in our DFT code (163 atoms): 21 s on one H100.", "rough r²SCAN relaxations of a search, in our DFT code (162 atoms): 7 s on one H200.", "r²SCAN relaxation and single point, in our DFT code (162 atoms): 18 s on one H200.", "single points in HSE06, DD-PBE0, HISS, with the search for lower states, in our DFT code (162 atoms): 35 s on one H200.", "HSE06 relaxation and single point, in our DFT code (162 atoms): 26 s on one H200.", "single points in r²SCAN, HSE06, DD-PBE0, HISS, with the search for lower states, in our DFT code (162 atoms): 97 s on one H200.", "single points in HSE06, with the search for lower states, in our DFT code (162 atoms): 31 s on one H200."]}